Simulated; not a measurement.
{"series": "On NiCl₂(10-14), one Ni atom takes one NH₂ after another", "what_changes": "their number", "about": "These values are gathered from the members' own records, and the series may have further members that aren't given here. A pair of members is compared in the methods that have both. The methods disagree on it if two put it in opposite orders, each by more than any stated margin, and it's otherwise too close to tell if one is within that margin. Signs are counted likewise. A percentage is null where the mean size is within the margin. Agreement between methods doesn't show that they're right.", "quantities": [{"quantity": "the energy to take up the last ligand from its acid, in eV", "methods_and_checks": ["A model of a step in thermal atomic layer etching. Materials and reagents are varied systematically, so this pair needn't be a known or workable etch. Each value is the energy of its equation's right side less the left, so a large positive one is a very unfavourable step. What isn't in square brackets is a gas. Each gas is the one written molecule, though some would condense or form dimers, as those of Al and Ga do strongly. Plane-wave PAW DFT, with no zero-point terms. Learned potentials proposed the structures, r²SCAN+rVV10 converged them, and any other method is a single point on those. RPBE has no dispersion term, so can put a state that dispersion binds, as it does a large adsorbed molecule, far too high. This sort missed our check against the temperatures at which chlorosilanes and TiCl₄ begin to etch fluoride powders, which tests only an order. Over 17 cases, the energy of an atom's whole removal from one flat face in r²SCAN+rVV10 put 28 of 38 like pairs (74%) in the measured order, where the mark was 75% and chance gives 50%. Those cases rest on seven slabs, and no other ligand or sort of surface was tested. With two or more ligands on the atom, one search alone can miss a far lower form. "], "members": [{"member": "1", "note": "[surface] + NH₃ → [Ni with 1 NH₂] + HCl. rev-vdW-DF2 is less sure here.", "r²SCAN+rVV10": 0.73, "HSE06-D3(BJ)": 0.73, "rev-vdW-DF2": 0.68, "RPBE": 0.65, "ωB97M-V": 0.68}, {"member": "2", "note": "[Ni with 1 NH₂] + NH₃ → [Ni with 2 NH₂] + HCl. HSE06-D3(BJ), RPBE and rev-vdW-DF2 are less sure here.", "r²SCAN+rVV10": 0.87, "HSE06-D3(BJ)": 0.88, "rev-vdW-DF2": 0.78, "RPBE": 0.79}], "agreement": {"margin": 0.03, "all methods but RPBE": {"on_each_member's_sign": {"agree": 2, "disagree": 0}, "on_each_pair's_order": {"agree": 1, "disagree": 0}}, "all methods": {"on_each_member's_sign": {"agree": 2, "disagree": 0}, "on_each_pair's_order": {"agree": 1, "disagree": 0}}, "HSE06-D3(BJ) against r²SCAN+rVV10": {"on_each_member's_sign": {"agree": 2, "disagree": 0}, "on_each_pair's_order": {"agree": 1, "disagree": 0}, "mean_difference": 0.005, "mean_absolute_difference_as_percent_of_the_mean_size": 0.6, "mean_absolute_difference_in_changes_between_members_as_percent_of_their_mean_size": 7.1}, "rev-vdW-DF2 against r²SCAN+rVV10": {"on_each_member's_sign": {"agree": 2, "disagree": 0}, "on_each_pair's_order": {"agree": 1, "disagree": 0}, "mean_difference": -0.07, "mean_absolute_difference_as_percent_of_the_mean_size": 8.7, "mean_absolute_difference_in_changes_between_members_as_percent_of_their_mean_size": 28.6}, "RPBE against r²SCAN+rVV10": {"on_each_member's_sign": {"agree": 2, "disagree": 0}, "on_each_pair's_order": {"agree": 1, "disagree": 0}, "mean_difference": -0.08, "mean_absolute_difference_as_percent_of_the_mean_size": 10.0, "mean_absolute_difference_in_changes_between_members_as_percent_of_their_mean_size": 0.0}}}, {"quantity": "the energy for the atom to leave with its ligands, in eV", "methods_and_checks": ["A model of a step in thermal atomic layer etching. Materials and reagents are varied systematically, so this pair needn't be a known or workable etch. Each value is the energy of its equation's right side less the left, so a large positive one is a very unfavourable step. What isn't in square brackets is a gas. Each gas is the one written molecule, though some would condense or form dimers, as those of Al and Ga do strongly. Plane-wave PAW DFT, with no zero-point terms. Learned potentials proposed the structures, r²SCAN+rVV10 converged them, and any other method is a single point on those. RPBE has no dispersion term, so can put a state that dispersion binds, as it does a large adsorbed molecule, far too high. This sort missed our check against the temperatures at which chlorosilanes and TiCl₄ begin to etch fluoride powders, which tests only an order. Over 17 cases, the energy of an atom's whole removal from one flat face in r²SCAN+rVV10 put 28 of 38 like pairs (74%) in the measured order, where the mark was 75% and chance gives 50%. Those cases rest on seven slabs, and no other ligand or sort of surface was tested. With two or more ligands on the atom, one search alone can miss a far lower form. "], "members": [{"member": "1", "note": "[Ni with 1 NH₂] → [vacancy] + NiCl(NH₂). rev-vdW-DF2 is less sure here.", "r²SCAN+rVV10": 3.65, "HSE06-D3(BJ)": 3.55, "rev-vdW-DF2": 2.96, "RPBE": 1.65, "ωB97M-V": 3.77}, {"member": "2", "note": "[Ni with 2 NH₂] → [vacancy] + Ni(NH₂)₂. In r²SCAN+rVV10 another spin of Ni(NH₂)₂ lies within 0.3 eV, which the other methods didn't calculate and may prefer. HSE06-D3(BJ), RPBE and rev-vdW-DF2 are less sure here.", "r²SCAN+rVV10": 3.93, "HSE06-D3(BJ)": 3.82, "rev-vdW-DF2": 3.0, "RPBE": 1.81}], "agreement": {"margin": 0.03, "all methods but RPBE": {"on_each_member's_sign": {"agree": 2, "disagree": 0}, "on_each_pair's_order": {"agree": 1, "disagree": 0}}, "all methods": {"on_each_member's_sign": {"agree": 2, "disagree": 0}, "on_each_pair's_order": {"agree": 1, "disagree": 0}}, "HSE06-D3(BJ) against r²SCAN+rVV10": {"on_each_member's_sign": {"agree": 2, "disagree": 0}, "on_each_pair's_order": {"agree": 1, "disagree": 0}, "mean_difference": -0.105, "mean_absolute_difference_as_percent_of_the_mean_size": 2.8, "mean_absolute_difference_in_changes_between_members_as_percent_of_their_mean_size": 3.6}, "rev-vdW-DF2 against r²SCAN+rVV10": {"on_each_member's_sign": {"agree": 2, "disagree": 0}, "on_each_pair's_order": {"agree": 1, "disagree": 0}, "mean_difference": -0.81, "mean_absolute_difference_as_percent_of_the_mean_size": 21.4, "mean_absolute_difference_in_changes_between_members_as_percent_of_their_mean_size": 85.7}, "RPBE against r²SCAN+rVV10": {"on_each_member's_sign": {"agree": 2, "disagree": 0}, "on_each_pair's_order": {"agree": 1, "disagree": 0}, "mean_difference": -2.06, "mean_absolute_difference_as_percent_of_the_mean_size": 54.4, "mean_absolute_difference_in_changes_between_members_as_percent_of_their_mean_size": 42.9}}}, {"quantity": "the energy of the whole removal from this site, in eV", "methods_and_checks": ["A model of a step in thermal atomic layer etching. Materials and reagents are varied systematically, so this pair needn't be a known or workable etch. Each value is the energy of its equation's right side less the left, so a large positive one is a very unfavourable step. What isn't in square brackets is a gas. Each gas is the one written molecule, though some would condense or form dimers, as those of Al and Ga do strongly. Plane-wave PAW DFT, with no zero-point terms. Learned potentials proposed the structures, r²SCAN+rVV10 converged them, and any other method is a single point on those. RPBE has no dispersion term, so can put a state that dispersion binds, as it does a large adsorbed molecule, far too high. This sort missed our check against the temperatures at which chlorosilanes and TiCl₄ begin to etch fluoride powders, which tests only an order. Over 17 cases, the energy of an atom's whole removal from one flat face in r²SCAN+rVV10 put 28 of 38 like pairs (74%) in the measured order, where the mark was 75% and chance gives 50%. Those cases rest on seven slabs, and no other ligand or sort of surface was tested. With two or more ligands on the atom, one search alone can miss a far lower form. "], "members": [{"member": "1", "note": "[surface] + NH₃ → [vacancy] + NiCl(NH₂) + HCl. rev-vdW-DF2 is less sure here.", "r²SCAN+rVV10": 4.38, "HSE06-D3(BJ)": 4.29, "rev-vdW-DF2": 3.64, "RPBE": 2.3, "ωB97M-V": 4.44}, {"member": "2", "note": "[surface] + 2 NH₃ → [vacancy] + Ni(NH₂)₂ + 2 HCl. In r²SCAN+rVV10 another spin of Ni(NH₂)₂ lies within 0.3 eV, which the other methods didn't calculate and may prefer. RPBE and rev-vdW-DF2 are less sure here.", "r²SCAN+rVV10": 5.53, "HSE06-D3(BJ)": 5.43, "rev-vdW-DF2": 4.46, "RPBE": 3.25, "ωB97M-V": 5.59}], "agreement": {"margin": 0.03, "all methods but RPBE": {"on_each_member's_sign": {"agree": 2, "disagree": 0}, "on_each_pair's_order": {"agree": 1, "disagree": 0}}, "all methods": {"on_each_member's_sign": {"agree": 2, "disagree": 0}, "on_each_pair's_order": {"agree": 1, "disagree": 0}}, "HSE06-D3(BJ) against r²SCAN+rVV10": {"on_each_member's_sign": {"agree": 2, "disagree": 0}, "on_each_pair's_order": {"agree": 1, "disagree": 0}, "mean_difference": -0.095, "mean_absolute_difference_as_percent_of_the_mean_size": 1.9, "mean_absolute_difference_in_changes_between_members_as_percent_of_their_mean_size": 0.9}, "rev-vdW-DF2 against r²SCAN+rVV10": {"on_each_member's_sign": {"agree": 2, "disagree": 0}, "on_each_pair's_order": {"agree": 1, "disagree": 0}, "mean_difference": -0.905, "mean_absolute_difference_as_percent_of_the_mean_size": 18.3, "mean_absolute_difference_in_changes_between_members_as_percent_of_their_mean_size": 28.7}, "ωB97M-V against r²SCAN+rVV10": {"on_each_member's_sign": {"agree": 2, "disagree": 0}, "on_each_pair's_order": {"agree": 1, "disagree": 0}, "mean_difference": 0.06, "mean_absolute_difference_as_percent_of_the_mean_size": 1.2, "mean_absolute_difference_in_changes_between_members_as_percent_of_their_mean_size": 0.0}, "RPBE against r²SCAN+rVV10": {"on_each_member's_sign": {"agree": 2, "disagree": 0}, "on_each_pair's_order": {"agree": 1, "disagree": 0}, "mean_difference": -2.18, "mean_absolute_difference_as_percent_of_the_mean_size": 44.0, "mean_absolute_difference_in_changes_between_members_as_percent_of_their_mean_size": 17.4}}}, {"quantity": "the energy of the whole removal from the bulk crystal, in eV", "methods_and_checks": ["A model of a step in thermal atomic layer etching. Materials and reagents are varied systematically, so this pair needn't be a known or workable etch. Each value is the energy of its equation's right side less the left, so a large positive one is a very unfavourable step. What isn't in square brackets is a gas. Each gas is the one written molecule, though some would condense or form dimers, as those of Al and Ga do strongly. Plane-wave PAW DFT, with no zero-point terms. Learned potentials proposed the structures, r²SCAN+rVV10 converged them, and any other method is a single point on those. RPBE has no dispersion term, so can put a state that dispersion binds, as it does a large adsorbed molecule, far too high. This sort missed our check against the temperatures at which chlorosilanes and TiCl₄ begin to etch fluoride powders, which tests only an order. Over 17 cases, the energy of an atom's whole removal from one flat face in r²SCAN+rVV10 put 28 of 38 like pairs (74%) in the measured order, where the mark was 75% and chance gives 50%. Those cases rest on seven slabs, and no other ligand or sort of surface was tested. With two or more ligands on the atom, one search alone can miss a far lower form. "], "members": [{"member": "1", "note": "[Ni's share of the crystal] + NH₃ → NiCl(NH₂) + HCl.", "r²SCAN+rVV10": 3.57, "HSE06-D3(BJ)": 3.54, "rev-vdW-DF2": 2.92, "RPBE": 1.8, "ωB97M-V": 3.6}, {"member": "2", "note": "[Ni's share of the crystal] + 2 NH₃ → Ni(NH₂)₂ + 2 HCl. In r²SCAN+rVV10 another spin of Ni(NH₂)₂ lies within 0.3 eV, which the other methods didn't calculate and may prefer.", "r²SCAN+rVV10": 4.72, "HSE06-D3(BJ)": 4.69, "rev-vdW-DF2": 3.74, "RPBE": 2.75, "ωB97M-V": 4.75}], "agreement": {"margin": 0.03, "all methods but RPBE": {"on_each_member's_sign": {"agree": 2, "disagree": 0}, "on_each_pair's_order": {"agree": 1, "disagree": 0}}, "all methods": {"on_each_member's_sign": {"agree": 2, "disagree": 0}, "on_each_pair's_order": {"agree": 1, "disagree": 0}}, "HSE06-D3(BJ) against r²SCAN+rVV10": {"on_each_member's_sign": {"agree": 2, "disagree": 0}, "on_each_pair's_order": {"agree": 1, "disagree": 0}, "mean_difference": -0.03, "mean_absolute_difference_as_percent_of_the_mean_size": 0.7, "mean_absolute_difference_in_changes_between_members_as_percent_of_their_mean_size": 0.0}, "rev-vdW-DF2 against r²SCAN+rVV10": {"on_each_member's_sign": {"agree": 2, "disagree": 0}, "on_each_pair's_order": {"agree": 1, "disagree": 0}, "mean_difference": -0.815, "mean_absolute_difference_as_percent_of_the_mean_size": 19.7, "mean_absolute_difference_in_changes_between_members_as_percent_of_their_mean_size": 28.7}, "ωB97M-V against r²SCAN+rVV10": {"on_each_member's_sign": {"agree": 2, "disagree": 0}, "on_each_pair's_order": {"agree": 1, "disagree": 0}, "mean_difference": 0.03, "mean_absolute_difference_as_percent_of_the_mean_size": 0.7, "mean_absolute_difference_in_changes_between_members_as_percent_of_their_mean_size": 0.0}, "RPBE against r²SCAN+rVV10": {"on_each_member's_sign": {"agree": 2, "disagree": 0}, "on_each_pair's_order": {"agree": 1, "disagree": 0}, "mean_difference": -1.87, "mean_absolute_difference_as_percent_of_the_mean_size": 45.1, "mean_absolute_difference_in_changes_between_members_as_percent_of_their_mean_size": 17.4}}}]}